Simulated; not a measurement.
{"material": "amorphous In₄₀Al₃₉Sn₂₁ oxide", "family": "amorphous oxide semiconductors", "design": {"base": "Sn", "second": "In", "second_percent": 40, "third": "Al", "third_percent": 39, "fourth": null, "fourth_percent": 0}, "nominal_atomic_percent": {"Al": 14.97, "In": 15.36, "O": 61.61, "Sn": 8.06}, "method": "One cell of this glass, which learned potentials quenched from the melt and DFT then relaxed. One cell's values scatter about the glass's. Springs kept the hot anions from pairing. So fast a quench leaves more disorder than a real glass has, and the composition may really crystallise or unmix. VASP then calculated the cells in r²SCAN+rVV10 at one k-point, without spin. A cell counts as relaxed if no force is over 0.15 eV/Å. A learned potential proposes how the ions follow a strain or a field, and directions in which it slides are pinned. That can leave one cell's modulus a fifth too high. The moduli are Voigt's averages, an upper bound. Neighbours are counted within 1.32 times the cation's usual distance to its three nearest anions, and their means are over the cations. The mean bond length averages each kind of bond's median. The formation energy is from the elements' crystals and molecules, whose runs had their own cutoff and k-meshes, with no correction. The electrons' responses are plain r²SCAN's. The spectrum is of independent electrons on a finer mesh, with the empty bands raised by HSE06's shift. Tauc's line is fitted where α is 30,000 to 200,000 per cm, and no gap is given where it ends well below the cells' lowest transitions. The index is at 633 nm, from ε∞ in a finite field, with that spectrum's dispersion.", "check_against_measurements": {"summary": "Against measurements on dense films and bulk glasses of oxides and oxynitrides, this method's mean error, and its root-mean-square error in a change, were: density 1% low and 5% (45 cases); Young's modulus 18% low and 21% (29 cases); index 1% high and 3% (34 cases); dielectric constant κ 3% low and 37% (76 cases); Tauc gap 13% low and 23% (31 cases, and 1 with no value). Over amorphous materials of all sorts, they were 1% high and 2% for 50 bond lengths, and 1% high and 13% for 53 coordination numbers. No formation energy or thermal conductivity was compared.", "properties": {"density": {"bar": "met", "least_change_taken_as_resolved": "12%"}, "Young's modulus": {"bar": "missed, with an error in a change of 21% (23% among films), against a bar of 11% and 64% for predicting no change", "least_change_taken_as_resolved": "26%"}, "refractive index": {"bar": "missed, with an error in a change of 4.1% among films, against a bar of 3.5% and 19% for predicting no change", "least_change_taken_as_resolved": "7%"}, "dielectric constant κ": {"bar": "missed, with an error in a change of 37% (45% among films), against a bar of 15% and 90% for predicting no change", "least_change_taken_as_resolved": "57%"}, "mean bond length": {"bar": "missed, with an error in a change of 2.7% among films, against a bar of 2% and 22% for predicting no change", "least_change_taken_as_resolved": "4%"}, "mean coordination number": {"bar": "missed, with an error in a change of 13% (15% among films), against a bar of 10% and 69% for predicting no change", "least_change_taken_as_resolved": "17%"}}}, "atoms_in_the_cell": {"Al": 15, "In": 15, "O": 61, "Sn": 8}, "density_g_per_cm3": 5.554, "youngs_modulus_gpa": 138.713, "mean_coordination": 5.263, "mean_bond_length_angstrom": 2.024, "formation_energy_ev_per_atom": -2.344, "bulk_modulus_gpa": 124.477, "shear_modulus_gpa": 52.772, "failures": [], "structure_from_the_learned_potential": {"cubic_cell_side_angstrom": 10.664, "positions_angstrom": {"Al": [[4.057, 3.895, 2.983], [7.67, 10.49, 6.728], [5.996, 4.623, 5.303], [8.848, 6.049, 4.481], [2.746, 0.933, 9.68], [1.092, 9.078, 10.055], [4.359, 0.209, 2.762], [4.806, 10.279, 5.759], [10.063, 4.867, 1.797], [2.039, 9.652, 4.673], [6.51, 0.882, 1.418], [8.055, 3.136, 10.477], [1.424, 10.589, 1.82], [8.313, 7.71, 8.254], [5.001, 6.31, 10.175]], "In": [[10.445, 7.872, 2.561], [2.807, 8.357, 7.891], [5.916, 2.159, 8.015], [4.079, 7.305, 2.784], [7.072, 5.425, 2.069], [1.944, 6.064, 4.84], [10.066, 8.545, 5.728], [2.103, 5.54, 0.311], [1.356, 2.705, 2.035], [3.633, 4.934, 7.731], [6.736, 1.896, 4.568], [9.302, 0.498, 3.547], [0.553, 0.461, 7.27], [0.551, 6.145, 8.112], [7.205, 8.472, 0.787]], "O": [[3.052, 3.797, 1.267], [9.023, 6.143, 2.667], [6.628, 2.284, 0.278], [7.262, 3.604, 8.963], [8.528, 4.286, 1.027], [9.401, 2.009, 10.106], [8.563, 8.548, 9.779], [0.825, 9.111, 1.114], [9.969, 2.898, 7.382], [7.764, 10.341, 4.848], [3.102, 0.237, 5.656], [7.242, 8.833, 7.364], [5.001, 5.803, 6.162], [5.144, 3.414, 4.374], [3.769, 6.795, 0.725], [9.442, 10.27, 6.757], [5.401, 4.273, 1.832], [2.576, 9.864, 9.398], [0.947, 1.581, 5.502], [2.709, 8.013, 4.208], [1.383, 9.243, 6.432], [1.469, 7.466, 9.464], [6.845, 3.507, 6.41], [4.316, 1.748, 9.476], [2.718, 10.29, 2.99], [9.853, 7.484, 7.494], [1.561, 1.768, 8.619], [6.051, 0.721, 6.476], [0.277, 9.565, 3.997], [9.414, 4.984, 5.848], [0.006, 10.217, 9.256], [5.754, 9.812, 2.192], [8.247, 7.65, 4.966], [7.652, 0.784, 8.263], [9.722, 4.941, 8.952], [1.663, 4.091, 5.665], [8.889, 2.098, 4.881], [7.247, 5.203, 4.245], [2.137, 1.055, 0.656], [6.591, 6.616, 0.142], [0.624, 6.214, 1.565], [6.167, 7.307, 2.664], [4.019, 2.994, 6.973], [4.507, 9.192, 7.19], [5.091, 0.582, 4.256], [2.281, 6.469, 6.92], [0.46, 3.886, 0.51], [3.422, 5.464, 3.509], [4.779, 1.448, 1.632], [7.347, 6.293, 7.726], [4.537, 6.98, 8.577], [7.562, 1.384, 2.7], [7.38, 10.489, 0.315], [1.823, 4.635, 8.992], [0.172, 1.023, 2.322], [8.562, 8.978, 2.412], [5.475, 8.639, 5.065], [0.02, 6.825, 4.502], [2.893, 2.585, 3.507], [0.004, 3.901, 3.252], [4.615, 4.631, 9.677]], "Sn": [[7.016, 8.795, 3.799], [8.802, 0.027, 9.642], [4.748, 3.057, 0.317], [2.874, 2.305, 5.472], [10.438, 3.27, 5.292], [8.33, 4.429, 7.509], [0.227, 3.197, 9.227], [5.731, 7.552, 6.906]]}}, "structure_relaxed_by_dft": {"cubic_cell_side_angstrom": 10.661, "positions_angstrom": {"Al": [[4.052, 3.905, 2.979], [7.665, 10.488, 6.731], [5.991, 4.618, 5.297], [8.854, 6.042, 4.481], [2.745, 0.924, 9.685], [1.087, 9.064, 10.053], [4.359, 0.207, 2.756], [4.803, 10.276, 5.754], [10.06, 4.864, 1.801], [2.033, 9.651, 4.675], [6.514, 0.889, 1.413], [8.055, 3.138, 10.472], [1.421, 10.587, 1.826], [8.31, 7.704, 8.255], [4.999, 6.315, 10.164]], "In": [[10.448, 7.871, 2.569], [2.806, 8.354, 7.884], [5.91, 2.158, 8.017], [4.083, 7.316, 2.782], [7.071, 5.428, 2.065], [1.94, 6.063, 4.834], [10.051, 8.554, 5.729], [2.1, 5.556, 0.305], [1.355, 2.707, 2.028], [3.619, 4.922, 7.721], [6.735, 1.901, 4.58], [9.299, 0.503, 3.545], [0.561, 0.464, 7.272], [0.549, 6.136, 8.088], [7.205, 8.472, 0.79]], "O": [[3.052, 3.807, 1.263], [9.02, 6.144, 2.666], [6.625, 2.285, 0.27], [7.26, 3.601, 8.956], [8.527, 4.285, 1.026], [9.398, 2.01, 10.1], [8.557, 8.543, 9.778], [0.832, 9.105, 1.119], [9.977, 2.891, 7.381], [7.771, 10.332, 4.854], [3.099, 0.233, 5.657], [7.24, 8.828, 7.363], [4.998, 5.796, 6.155], [5.127, 3.412, 4.375], [3.774, 6.804, 0.724], [9.437, 10.278, 6.772], [5.406, 4.266, 1.837], [2.572, 9.852, 9.395], [0.953, 1.574, 5.489], [2.704, 8.014, 4.201], [1.379, 9.244, 6.431], [1.461, 7.448, 9.465], [6.839, 3.499, 6.403], [4.312, 1.742, 9.476], [2.714, 10.294, 2.996], [9.848, 7.487, 7.493], [1.565, 1.763, 8.626], [6.05, 0.719, 6.471], [0.273, 9.573, 3.995], [9.419, 4.982, 5.85], [0.008, 10.215, 9.266], [5.749, 9.802, 2.189], [8.237, 7.639, 4.965], [7.634, 0.784, 8.267], [9.713, 4.942, 8.948], [1.674, 4.089, 5.674], [8.888, 2.099, 4.885], [7.253, 5.187, 4.246], [2.141, 1.051, 0.665], [6.592, 6.616, 0.136], [0.626, 6.215, 1.573], [6.166, 7.296, 2.67], [4.023, 2.986, 6.972], [4.508, 9.189, 7.181], [5.091, 0.582, 4.251], [2.284, 6.469, 6.911], [0.455, 3.886, 0.513], [3.424, 5.476, 3.504], [4.78, 1.443, 1.623], [7.343, 6.293, 7.713], [4.536, 6.981, 8.57], [7.555, 1.386, 2.707], [7.391, 10.487, 0.325], [1.823, 4.629, 8.986], [0.161, 1.027, 2.311], [8.565, 8.976, 2.411], [5.469, 8.634, 5.056], [0.014, 6.824, 4.51], [2.889, 2.591, 3.498], [0.007, 3.902, 3.26], [4.615, 4.632, 9.668]], "Sn": [[7.017, 8.789, 3.798], [8.798, 0.029, 9.633], [4.744, 3.062, 0.317], [2.883, 2.304, 5.461], [10.444, 3.264, 5.296], [8.323, 4.428, 7.503], [0.232, 3.198, 9.228], [5.729, 7.546, 6.898]]}}, "run_times": ["melt and quench on the learned potential PET-MAD-S 1.6 (with VASP's single points, to correct its pressure), 6 runs (99 atoms): 1,866 to 3,046 s each on 16 vCPUs (AMD EPYC, Intel Xeon).", "r²SCAN+rVV10 relaxation in VASP, 6 runs (99 atoms): 205 to 1,921 s each on 16 vCPUs (AMD EPYC, Intel Xeon).", "r²SCAN response to a field in VASP, 4 runs (99 atoms): 882 to 2,399 s each on 16 vCPUs (AMD EPYC, Intel Xeon).", "r²SCAN+rVV10 force constants in VASP, 4 runs (99 atoms): 745 to 996 s each on 16 vCPUs (AMD EPYC, Intel Xeon).", "r²SCAN+rVV10 elastic constants in VASP, 6 runs (99 atoms): 1,017 to 1,647 s each on 16 vCPUs (AMD EPYC, Intel Xeon).", "HSE06 levels in VASP, 4 runs (99 atoms): 150 to 259 s each on 16 vCPUs (AMD EPYC).", "r²SCAN optical spectrum in VASP, 4 runs (99 atoms): 910 to 1,599 s each on 16 vCPUs (AMD EPYC, Intel Xeon)."]}